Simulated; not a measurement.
{"formula": "SrIrO3", "space_group": "R-3c", "property": "magnetocrystalline anisotropy and orbital moments", "method": {"name": "r²SCAN with spin–orbit coupling, by second variation with a local stand-in for r²SCAN's exchange–correlation kernel in the spins' response", "program": "dft", "known_error": "On 20 ferromagnetic metals in our tests, given their measured structures and orders, it had the measured easy direction for 15 and the anisotropy constant within a factor of two for 10, but another order can reverse its sign."}, "notes": ["These values belong to the calculated collinear order, which may well not be the real one, and another order would have others.", "The finest k-mesh has 2,744 points, with 77 empty bands and a smearing of 0.1 eV.", "The remaining notes are on the crystal's structure and ground state.", "Without a U, r²SCAN can turn an insulating oxide or halide with moments into a metal.", "The magnetic orders were compared without spin–orbit coupling, which is strong on Ir, and can change which is lowest.", "r²SCAN can give a metal moments that are too large, or that the real one lacks, and can choose the wrong order."], "caution": "The crystal's structure or ground state is in some doubt; see the notes after the results.", "values": {"anisotropy_constant_MJ_per_m3": null}, "structure": {"cell": {"a": 5.671, "c": 13.228}, "sites": [["Sr", "6a", 0, 0, 0.25], ["Ir", "6b", 0, 0, 0], ["O", "18e", 0.4272, 0, 0.25]], "relaxed_in": "r²SCAN", "starting_structure": "a calculated one from the Open Quantum Materials Database"}, "ground_state": {"method": "r²SCAN", "program": "dft", "energy_above_hull_meV_per_atom": 57, "magnetic_order": "ferromagnetic"}, "notes_on_the_results": {"notes": ["None of the figures below is given as a value, since it is an oxide or a halide that comes out as a metal, which is often false and then spoils the anisotropy.", "Spin–orbit coupling is added to the collinear state by second variation. In r²SCAN the spin moments within atomic spheres are Ir 0.47, O 0.11 μB. The net spin moment gives μ₀M = 0.19 T.", "The easy axis comes out as c. Spins at right angles to it, along a, cost 6.97 meV per magnetic atom more, so K = 18.19 MJ/m³, to within about 1.14 from the k-points and their smearing.", "Orbital moments within atomic spheres, in second variation, with the spins along c and then along a, and positive where parallel to the atom's spin: Ir 0.112 and 0.159; O 0.014 and 0.016 μB.", "The remaining notes are on the crystal's structure and ground state.", "The crystal lies 57 meV per atom above another structure of this formula, one built by analogy with a form of CaIrO₃, in space group Cmcm.", "Another structure of this formula, one from the Materials Project in space group C2/c, lies 21 meV per atom below the crystal.", "The Ir ions lie on a symmetry axis and, by a rough count from the net moment, may have their d level partly filled. Uniform strains that split it led to no clearly lower state, but no run started from a Jahn–Teller distortion that alternates from ion to ion. So r²SCAN could have missed a gap that needs such a distortion, or an order of the orbitals or charges.", "Spin–orbit coupling takes the ground state's largest spin moment from 0.47 to 0.25 μB."]}, "run_times": {"this_property": ["r²SCAN single point with force-theorem magnetic anisotropy, 2 runs (10 atoms, 7×7×7 k-mesh, spin-polarised): 21 s and 29 s (14×14×14 k-mesh for the non-self-consistent bands) on 16 vCPUs.", "pymatgen, Ewald sums of magnetic dipoles: 1 s on 4 vCPUs (Intel Xeon).", "Together these used 13 vCPU-minutes."]}}